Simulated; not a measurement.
{"formula": "AgRe2O8", "space_group": "P-1", "property": "magnetic ground state among collinear orders", "method": {"name": "r²SCAN+rVV10", "program": "dft", "known_error": "On insulators without a U in our tests, it told rightly whether a magnet has a net moment or is an antiferromagnet in 124 of 135, missed measured ordered moments by 0.4 μB on average, and gave an order to 9 of 22 that really have none. Its competing phases and elements may have used any of our builds. Put on one zero, their energies agreed within 0.13 meV per atom in nine of ten, but about one magnetic run in fifty ended in another state."}, "notes": ["The moments are spins alone, and a site's is that within a sphere whose radius is about 0.4 of its atom's shortest bond.", "A label such as O1 counts that element's sites, in the structure's order.", "The values with spin–orbit coupling rest on a further run, with no atom moved and the spins started along c. All the others leave it out.", "Without a U, the gap in r²SCAN+rVV10 of a compound with moments on an open d shell can be several times too narrow."], "caution": "Some of these results are doubtful; see the notes after them.", "values": {"magnetic_order": "ferromagnetic", "kind_of_order_is_decided_in_this_method": false, "net_moment_μB_per_formula_unit": 1.0, "magnetisation_T": 0.065, "site_moments_μB": {"Ag": 0.5, "O1": 0.1, "O2": 0.07}, "with_spin_orbit": {"sizes_of_spin_moments_μB": {"Ag": 0.5}, "net_spin_moment_μB_per_formula_unit": 0.99}, "without_it_on_the_same_k_points": {"sizes_of_spin_moments_μB": {"Ag": 0.5}, "net_spin_moment_μB_per_formula_unit": 1.0}, "list_of_orders_from_another_structure_or_filling": [{"order": "spins opposed in none of the Ag–Ag pairs at 5.21 Å, none at 5.29 Å and all at 7.30 Å", "energy_meV_per_magnetic_atom": 0.0}, {"order": "parallel spins", "energy_meV_per_magnetic_atom": 0}, {"order": "spins opposed in all of the Ag–Ag pairs at 5.21 Å, none at 5.29 Å and none at 7.30 Å", "energy_meV_per_magnetic_atom": 0.7}, {"order": "spins opposed in all of the Ag–Ag pairs at 5.21 Å, all at 5.29 Å and all at 7.30 Å", "energy_meV_per_magnetic_atom": 3.9}]}, "structure": {"cell": {"a": 5.206, "b": 5.287, "c": 7.301, "alpha": 93.55, "beta": 91.26, "gamma": 115.86}, "sites": [["Ag", "1a", 0, 0, 0], ["Re", "2i", 0.3276, 0.6652, 0.2631], ["O", "2i", 0.0403, 0.3517, 0.174], ["O", "2i", 0.3042, 0.957, 0.1764], ["O", "2i", 0.3236, 0.6893, 0.4963], ["O", "2i", 0.3551, 0.3325, 0.7996]], "relaxed_in": "r²SCAN+rVV10", "starting_structure": "a calculated one, made by putting other elements into a structure from the Materials Project or the Crystallography Open Database and relaxing it with the learned potential PET-OMat"}, "ground_state": {"method": "r²SCAN+rVV10", "program": "dft", "energy_above_hull_meV_per_atom": 59}, "notes_on_the_results": {"notes": ["By their coarse meshes of k-points, the list's energies can be several meV off.", "The runs in the list of orders had another structure, spin state or filling of the orbitals than the ground state, so their energies don't measure the coupling of its spins.", "The crystal's relaxation began in space group P-3 with 11 atoms in the primitive cell, and didn't keep that symmetry.", "The magnetic order is undecided, since the lowest states are too close to rank with confidence. One of them has opposed spins and no net moment, and the values are for another.", "This is the lowest state found from 23 collinear starts. The list's distances and energies, per Ag, are from rougher runs with fewer k-points, on one structure close to the final one. With the two compared states relaxed and with the full k-points, the best other state lies within 0.1 meV per Ag of it. In the rougher runs, an opposed order at +3.9 meV per Ag has a gap in r²SCAN+rVV10 that is 0.11 eV wider than parallel spins'. The list leaves out further states, from +4.1 up.", "The starting structure's symmetry leaves electrons in a partly filled degenerate level, so strains that split it were tried too, and led to this state.", "Parallel spins gain 207 meV per Ag on leaving the crystal's symmetry, under which the electrons share a degenerate level's orbitals equally. That comes from filling some of those orbitals rather than others, together with the distortion, and mostly from the filling if the atoms hardly move."]}}